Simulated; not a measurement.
{"material": "amorphous Hf₄₆Al₃₀Si₂₄ oxide", "nominal_atomic_percent": {"Al": 10.53, "Hf": 16.14, "O": 64.91, "Si": 8.42}, "how_its_cells_were_made": "The learned potential PET-MAD-S 1.6 cooled 6 melts of about 99 atoms (starting temperature 3900 to 4500 K) at 86 to 99 K/ps, with its pressure corrected to DFT's, to 45% of their starting temperature, and then to 300 K in a few ps. VASP, in r²SCAN+rVV10 without spin, then relaxed each glass's atoms and volume at 0 K. Springs kept the hot anions from pairing. So fast a quench leaves more disorder than a real glass has, and the composition may really crystallise or unmix.", "cell": "Number 2 of 6. One cell's values scatter about the glass's.", "atoms_in_the_cell": {"Al": 10, "Hf": 16, "O": 65, "Si": 9}, "structure": {"method": "A learned potential's quench, last relaxed in r²SCAN+rVV10 by our DFT code.", "cubic_cell_side_angstrom": 10.781, "positions_angstrom": {"Al": [[7.5, 9.75, 4.72], [0.29, 6.47, 1.95], [3.15, 9.95, 10.39], [9.64, 4.87, 5.23], [7.88, 2.52, 2.65], [7.75, 7.53, 10.24], [4.83, 9.43, 8.51], [0.4, 1.04, 0.14], [6.87, 5.28, 1.81], [5.37, 7.52, 4.27]], "Hf": [[6.38, 2.1, 5.26], [5.59, 5.55, 9.51], [4.28, 4.74, 6.29], [0.02, 7.29, 7.39], [0.92, 3.48, 2.0], [9.46, 1.43, 6.02], [3.56, 5.75, 1.75], [4.26, 10.44, 4.47], [9.16, 4.09, 0.11], [5.27, 8.46, 1.36], [1.6, 10.38, 7.7], [9.36, 8.98, 1.49], [4.24, 3.02, 2.9], [2.03, 1.71, 5.24], [1.74, 4.93, 4.73], [6.95, 7.09, 6.95]], "O": [[10.69, 4.2, 3.96], [6.56, 7.38, 8.95], [8.28, 8.79, 3.44], [4.85, 9.29, 10.26], [1.73, 8.48, 6.73], [6.17, 0.11, 5.04], [8.26, 4.22, 2.17], [9.21, 3.87, 6.69], [0.73, 6.7, 9.08], [10.66, 5.02, 1.11], [6.74, 8.27, 5.31], [4.26, 8.07, 7.56], [7.31, 8.51, 0.89], [10.69, 2.77, 0.11], [3.94, 8.48, 5.08], [8.79, 0.98, 2.64], [8.14, 3.07, 9.1], [0.66, 1.2, 6.77], [6.39, 1.12, 9.38], [0.22, 5.86, 5.9], [10.58, 9.87, 2.77], [7.52, 1.47, 6.96], [2.47, 0.1, 3.45], [7.11, 5.16, 7.84], [2.8, 6.3, 5.98], [5.51, 9.31, 3.21], [2.42, 3.54, 6.11], [6.32, 9.92, 7.74], [7.58, 5.81, 0.18], [0.44, 0.37, 9.26], [9.45, 5.1, 9.13], [3.39, 10.56, 8.69], [8.87, 10.47, 5.51], [2.79, 3.81, 1.42], [4.16, 1.24, 1.92], [8.85, 7.3, 7.22], [5.75, 3.64, 10.03], [3.78, 4.71, 4.09], [8.48, 6.14, 4.84], [6.22, 2.54, 3.26], [8.69, 0.05, 8.65], [6.83, 6.67, 2.95], [10.6, 9.25, 8.01], [1.67, 5.93, 2.89], [4.98, 6.62, 0.37], [1.93, 8.85, 9.8], [9.19, 8.5, 9.98], [5.53, 6.21, 5.61], [3.41, 9.52, 1.42], [9.5, 6.99, 2.53], [2.35, 6.5, 0.35], [0.5, 1.46, 1.98], [4.34, 7.19, 2.82], [2.92, 0.04, 6.07], [5.28, 4.54, 1.88], [0.3, 7.83, 0.83], [0.04, 1.29, 4.43], [5.57, 3.33, 6.48], [7.7, 2.44, 0.64], [2.14, 0.51, 0.46], [2.07, 2.95, 3.61], [9.88, 10.53, 0.25], [4.26, 5.36, 8.18], [8.31, 2.53, 4.65], [4.2, 1.79, 4.67]], "Si": [[3.19, 7.82, 6.38], [1.35, 7.46, 10.35], [8.26, 7.14, 3.59], [6.86, 2.5, 10.04], [10.32, 0.65, 3.03], [7.21, 0.4, 8.15], [9.88, 9.98, 9.36], [8.49, 4.34, 8.08], [2.92, 0.23, 1.9]]}}, "density": {"method": "The volume that VASP's r²SCAN+rVV10 gave after the learned potential's quench.", "known_error": "It was 4% from the measured density (root mean square) in 45 oxide glasses and dense films.", "g_per_cm3": 5.86}, "thermal_conductivity": {"method": "Calculated by the harmonic theory of Allen and Feldman, in r²SCAN+rVV10 without spin, by our plane-wave PAW DFT code. That relaxed the cell's atoms again at its volume, to 0.003 eV/Å, and found its force constants by perturbation theory, at 500 eV and Γ. They were interpolated to 4×4×4 wavevectors, with the long-ranged forces of the Born charges. A mode's diffusivity sums its couplings to the others by the heat flux, and we gave that sum's delta function a Gaussian's standard deviation of 1.4 meV, which is four spacings of the lower half of the modes. The modes have Bose–Einstein statistics, and the structure is frozen at every temperature. Anharmonicity, the long free paths of sound waves, any electrons' heat and a film's interfaces are left out.", "known_error": "It usually reads low, and it failed its check on films. For about 55 bulk oxide glasses at room temperature, it gave a median 0.8 of the measured value, and 0.65 to 1.1 for eight in ten. About a quarter of those were measured as diffusivities, which we multiplied by our own heat capacities. For 19 oxide and nitride films the median was 0.8 too, but that range was 0.5 to 1.6, and it predicted the changes between one laboratory's films no better than assuming none. In–Zn and In–Ga–Zn oxides read 0.45 to 0.75, and no oxide of Hf or Zr could be checked. Other temperatures are nearly unchecked, and the cold values can be much lower still, as Si₃N₄'s was at 100 K.", "at_300_k_w_per_m_k": 0.749, "along_x_y_and_z_at_300_k_w_per_m_k": [0.778, 0.678, 0.792], "by_temperature_w_per_m_k": {"100 K": 0.353, "150 K": 0.496, "200 K": 0.606, "250 K": 0.688, "300 K": 0.749, "400 K": 0.83, "500 K": 0.878, "600 K": 0.907}}, "dielectric_response": {"method": "Perturbation theory in r²SCAN+rVV10 by our DFT code, on a shifted 2×2×2 mesh, with the ions' part from the harmonic modes at Γ. One soft mode can dominate that part in a cell.", "known_error": "These weren't themselves checked against measurements. In 356 oxide cells both constants were a median 2% above those of a method in VASP, whose static constant erred by about 25% against measured oxides. That one was 1.6 to 1.8 times too high for five of nine films with much La or Zr, and only 0.4 to 0.6 of the four highest measured constants, those of Nb₂O₅, SrTa₂O₆, LaLuO₃ and a bismuth borate.", "electronic_dielectric_constant": 3.28, "static_dielectric_constant": 11.1, "mean_born_charges_e": {"Al": 2.94, "Hf": 4.62, "O": -2.06, "Si": 3.4}}, "run_times": ["r²SCAN+rVV10 relaxation, perturbation theory with a field and Allen–Feldman sums in our DFT code (100 atoms): 640 s on 16 vCPUs (AMD EPYC)."]}